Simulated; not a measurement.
{"formula": "Sr2PdSn2O8", "space_group": "C2/m", "property": "quasiparticle band gap", "method": {"name": "G₀W₀ from r²SCAN, without phonons or spin–orbit coupling, but for the values that name the coupling", "program": "dft", "known_error": "In our tests on nine compounds of Fe, Co, Ni, Ru or Pt without moments, whose gaps are under 3 eV, G₀W₀ from r²SCAN missed the measured gap by 0.25 eV on average, and was usually too wide."}, "notes": ["For the gap with spin–orbit coupling, each band edge is moved as the coupling moves it in r²SCAN.", "Excitons absorb light below this gap: by some tens of meV in a covalent semiconductor, by up to several tenths of an eV in an oxide, and by 1 to 4 eV where molecular ions or separate groups, such as NO₂⁻ or VO₄³⁻, hold them.", "The DFT code gives the quasiparticle levels, and our own scripts extrapolate them in plane waves and k-points and interpolate them onto a denser mesh of k-points.", "Coordinates of k are in the reciprocal axes of the conventional cell."], "caution": "Some of these results are doubtful; see the notes after them.", "structure": {"cell": {"a": 11.816, "b": 6.421, "c": 5.283, "beta": 109.82}, "sites": [["Sr", "4i", 0.2807, 0, 0.8412], ["Pd", "2a", 0, 0, 0], ["Sn", "4h", 0, 0.2597, 0.5], ["O", "4i", 0.0944, 0, 0.3967], ["O", "4i", 0.3891, 0, 0.5224], ["O", "8j", 0.1002, 0.2134, 0.8951]], "relaxed_in": "r²SCAN", "starting_structure": "a guess, made by putting other elements into another crystal's structure, and relaxing or resizing it with learned potentials"}, "values": {"band_gap_eV": 4.19, "gap_type": "direct, or nearly so", "valence_top_at": "zone-boundary point k = (0, 0, 0.5)", "conduction_bottom_at": "zone-boundary point k = (0, 0, 0.5)", "least_direct_gap_eV": 4.19, "numerical_error_eV": 0.08, "quasiparticle_weight_at_valence_top": 0.74, "quasiparticle_weight_at_conduction_bottom": 0.76, "gap_between_the_same_states_in_r²SCAN_eV": 2.44, "gap_between_the_same_states_with_bare_exchange_eV": 12.5, "band_gap_with_spin_orbit_eV": 4.19, "least_direct_gap_with_spin_orbit_eV": 4.19}, "ground_state": {"method": "r²SCAN", "program": "dft", "energy_above_hull_meV_per_atom": 0, "band_gap_eV": 2.43, "band_gap_with_spin_orbit_eV": 2.43, "magnetic_order": "none"}, "notes_on_the_results": {"notes": ["Other k-points, in another valley or along a flat band, lie so near an edge in energy that whether the gap is direct is too close to tell. Taken at face value, the valence band is about as high at a point near k = (0, 0.26, 0.5) as at the zone-boundary point k = (0, 0, 0.5).", "On 30 k-points, with the screening and the empty bands cut off at 100 eV, G₀W₀'s gap is an unconverged 4.13 eV. Extrapolating the mesh, from 16 and 30 points, changes that by −0.01 eV. Extrapolating the basis, by runs with harder PAW files and cutoffs of up to 260 eV on a coarser mesh, and by a remainder that is fitted to higher cutoffs in small cells, changes it by +0.07 eV. An edge lies between the mesh's points, where the correction is interpolated. The numerical error is about ±0.08 eV, mostly from the basis.", "Spin–orbit coupling changes r²SCAN's gap by under 0.02 eV."]}, "run_times": {"this_property": ["G₀W₀@r²SCAN quasiparticle energies with their ground state, 4 runs (13 atoms): from 13 s (6 k-points, 485 bands, 100 eV screening cutoff) to 45 s (6 k-points, 972 bands, 165 eV screening cutoff) on 4 vCPUs (Intel Xeon), summing to 1.8 min.", "G₀W₀@r²SCAN quasiparticle energies with their ground state, 2 runs (13 atoms): 13 s (30 k-points, 485 bands, 100 eV screening cutoff) and 33 s (6 k-points, 1,860 bands, 260 eV screening cutoff) on 16 vCPUs (AMD EPYC).", "r²SCAN single point with band energies, 2 runs (13 atoms, 48 k-points): 14 s (bands at 2 k-points) and 26 s (bands at 13 k-points) on 4 vCPUs (Intel Xeon).", "r²SCAN+SOC single point with band energies (13 atoms, 48 k-points, with a search for the band edges over many further k-points): 27 s on 16 vCPUs (Intel Xeon).", "Together these used 29 vCPU-minutes."]}}